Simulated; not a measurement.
{"formula": "Cs3Sm2DySe6", "space_group": "C2/m", "property": "refractive index and optical absorption", "method": {"name": "r²SCAN+rVV10 by independent particles, moved to HSE06's gap, without excitons, local fields, phonons or spin–orbit coupling", "program": "our DFT code", "known_error": "We have no test with 4f electrons held in the core, and in our tests on 54 other crystals with direct gaps over 1.2 eV, it missed the refractive index measured below the gap by 3% on average."}, "notes": ["The 4f electrons of Sm and Dy are held in the core, so every transition from or to them is missing, and the real crystal can absorb light below these onsets.", "The onsets share the error of HSE06's gap. In our tests on six semiconductors with 4f electrons in the core, HSE06's gap was narrower than the measured one, mostly an edge of absorption, by 0.35 eV on average and by up to 0.6.", "Coordinates of k are in the reciprocal axes of the conventional cell.", "The remaining notes are on the crystal's structure and ground state.", "Sm and Dy are calculated as trivalent, with their 4f electrons held in the core, so those moments and levels are left out. Their PAW files are pslibrary's, regenerated with an added f projector that was set by agreement with VASP.", "Sm's empty 4f level may really lie below the conduction band, and narrow the gap.", "The gap in r²SCAN+rVV10 is usually too narrow, unless a real 4f level lies inside it."], "values": {"refractive_index_at_long_wavelengths": 2.29, "electronic_permittivity": 5.24, "refractive_index_at_589_nm": 2.44, "refractive_index_at_589_nm_by_polarisation": {"perpendicular to the ab plane": 2.36, "along b": 2.48, "along a": 2.48}, "birefringence_at_long_wavelengths": 0.081, "birefringence_at_589_nm": 0.115, "abbe_number": 10, "onset_of_direct_absorption_at_1_per_μm_eV": 3.21, "onset_above_band_gap_eV": 0.66, "onset_of_direct_absorption_at_10_per_μm_eV": 3.31, "direct_absorption_at_589_nm_per_μm": 0, "efficiency_of_an_ideal_solar_cell_0.5_μm_thick_by_direct_absorption_percent": 2.2}, "structure": {"cell": {"a": 7.38, "b": 12.786, "c": 8.677, "beta": 106.47}, "sites": [["Cs", "2a", 0, 0, 0], ["Cs", "4g", 0, 0.3319, 0], ["Sm", "4h", 0, 0.1665, 0.5], ["Dy", "2d", 0, 0.5, 0.5], ["Se", "4i", 0.235, 0, 0.6895], ["Se", "8j", 0.2269, 0.3359, 0.6888]], "relaxed_in": "r²SCAN+rVV10", "starting_structure": "a calculated one from the Alexandria database"}, "ground_state": {"method": "r²SCAN+rVV10", "program": "our DFT code", "energy_above_hull_meV_per_atom": 2, "magnetic_order_without_4f_moments": "none"}, "notes_on_the_results": {"notes": ["Every transition is moved up by 0.52 eV, which makes the least direct gap 2.98 eV, as in HSE06. The band gap in HSE06 is 2.55 eV, and without phonons nothing is absorbed between the two.", "The transition across r²SCAN+rVV10's least direct gap, at a point near k = (0.5, 0.39, −0.5), is forbidden or nearly so: its Kane energy 2|p|²/m is under 0.01 eV. The first transition at that point whose mean Kane energy is 1 eV or more lies 0.28 eV higher.", "The polarisations' onsets lie close together: their spread, from where one reaches 1 per μm to where all do, is 0.01 eV.", "Up to 10 eV, the mean ε₂, smoothed by 0.1 eV, has peaks of 7.3 at 4.0 eV and 9.2 at 7.0 eV.", "Sunlight (AM1.5G) offers 5.6 mA/cm² above the band gap of 2.55 eV, of which a film 500 nm thick on a mirror, with no reflection at its front, absorbs 1.1 by direct transitions. With only the radiative loss of a perfect absorber with that gap, a film's efficiency would be 2.2%. With so indirect a gap a real film also absorbs with a phonon's help, as silicon does, and could be far more efficient."]}, "run_times": {"this_property": ["Our DFT code, HSE06 single point with band energies (12 atoms, 3×3×3 k-mesh, bands at 6 k-points): 3.7 min on 16 vCPUs (Intel Xeon).", "Our DFT code, r²SCAN+rVV10 single point with independent-particle optics (12 atoms, 48 k-points, 161 bands, k·p interpolation between the k-points): 1.9 min on 4 vCPUs (Intel Xeon).", "Our DFT code, r²SCAN+rVV10 single point with independent-particle optics (12 atoms, 48 k-points, 1 k-point for the optics, 39 empty bands): 62 s on 4 vCPUs (Intel Xeon).", "Together these used 72 vCPU-minutes."]}}